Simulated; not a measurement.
{"formula": "Sr2InSi2", "space_group": "Cmmm", "property": "plasma frequency and Fermi velocity", "method": {"name": "r²SCAN", "program": "The DFT code and BoltzTraP2 26.3.1", "known_error": "In our tests on 28 metals, its plasma frequencies missed the measured ones by 13% in the median and were mostly too high, most of all in the magnets Fe and FeSn, at 1.7 and 2.6 times the measured."}, "notes": ["BoltzTraP2 interpolated the bands from 1734 irreducible k-points. The sums over the Fermi surface are at 300 K, without spin–orbit coupling. The plasma frequency is Drude's, unscreened. All electrons are taken to have one mean free path λ, which isn't calculated. Correlations that make electrons heavier are left out."], "values": {"plasma_frequency_eV": 4.25, "rms_fermi_velocity_1e5_m_per_s": 6.94, "resistivity_times_mean_free_path_1e-16_ohm_m2": 19.7, "lowest_plasma_frequency_eV": 3.92, "highest_plasma_frequency_eV": 4.74, "resistivity_times_mean_free_path_along_best_axis_1e-16_ohm_m2": 16.8, "resistivity_times_mean_free_path_along_worst_axis_1e-16_ohm_m2": 23.9}, "structure": {"cell": {"a": 3.92, "b": 15.062, "c": 4.634}, "sites": [["Sr", "4i", 0, 0.1307, 0], ["In", "2c", 0.5, 0, 0.5], ["Si", "4j", 0, 0.2954, 0.5]], "relaxed_in": "r²SCAN", "starting_structure": "a calculated one from the Alexandria database"}, "ground_state": {"method": "r²SCAN", "program": "dft", "energy_above_hull_meV_per_atom": 49, "magnetic_order": "none"}, "notes_on_the_results": {"notes": ["The plasma frequency is 4.74 eV along a, 4.04 along c and 3.92 along b, with a root mean square of 4.25. On their own k-mesh, these sums have 0.39 states per eV and atom at the Fermi level.", "The resistivity times λ is 16.8 × 10⁻¹⁶ Ω m² along a, 19.7 along c and 23.9 along b, with a harmonic mean of 19.7."]}, "run_times": {"this_property": ["r²SCAN single point with band energies, 2 runs (5 atoms, 336 k-points): 10 s (bands at 112 k-points) and 14 s (bands at 268 k-points) on 4 vCPUs (AMD EPYC).", "r²SCAN single point with band energies, 5 runs (5 atoms, 336 k-points): from 6 s (bands at 320 k-points) to 11 s (bands at 1,734 k-points) on 16 vCPUs (AMD EPYC), summing to 42 s.", "BoltzTraP2, band interpolation and Boltzmann transport, 4 runs (5 atoms, 4 bands): from 7 s (678 irreducible k-points) to 20 s (1,734 irreducible k-points) on 4 vCPUs (AMD EPYC), summing to 43 s.", "Together these used 16 vCPU-minutes."]}}